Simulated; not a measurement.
{"formula": "NiAu2AlO6", "space_group": "C2/c", "property": "refractive index and optical absorption", "method": {"name": "r²SCAN+U by independent particles, moved to HSE06's gap, without excitons, local fields, phonons or spin–orbit coupling", "program": "dft", "known_error": "We have no test on magnets, and in our tests on 54 other crystals with direct gaps over 1.2 eV, it missed the refractive index measured below the gap by 3% on average."}, "notes": ["Spin–orbit coupling, which is left out, narrows the band gap by an estimated 0.05 eV, and may move the onsets by as much.", "The onsets share the error of HSE06's gap. In our tests on 44 magnetic insulators of 3d metals, HSE06 missed the measured gap, mostly an edge of absorption, by 0.7 eV on average, and was usually too wide.", "The remaining notes are on the crystal's structure and ground state.", "In our tests on oxides, the gap in r²SCAN with a U missed measured ones by 0.5 eV on average, and was about as often too wide as too narrow.", "r²SCAN+U can choose the wrong magnetic order, or give one to a crystal that really has none."], "caution": "Some of these results are doubtful; see the notes after them.", "structure": {"cell": {"a": 11.033, "b": 7.259, "c": 5.607, "beta": 101.28}, "sites": [["Ni", "4e", 0, 0.1122, 0.25], ["Au", "8f", 0.24, 0.362, 0.2387], ["Al", "4e", 0, 0.714, 0.25], ["O", "8f", 0.0697, 0.2929, 0.087], ["O", "8f", 0.0854, 0.0803, 0.6295], ["O", "8f", 0.1649, 0.3844, 0.7149]], "relaxed_in": "r²SCAN+U (U = 2.4 eV on Ni)", "starting_structure": "a calculated one from the Alexandria database"}, "values": {"refractive_index_at_long_wavelengths": 2.6, "electronic_permittivity": 6.75, "refractive_index_at_589_nm": 2.89, "refractive_index_at_589_nm_by_polarisation": {"nearly perpendicular to the ab plane": 2.51, "along b": 3.05, "at 3° from a": 3.06}, "birefringence_at_long_wavelengths": 0.5, "birefringence_at_589_nm": 0.558, "abbe_number": null, "onset_of_direct_absorption_at_1_per_μm_eV": 2.35, "onset_above_band_gap_eV": 0.04, "onset_of_direct_absorption_at_10_per_μm_eV": 2.59, "direct_absorption_at_589_nm_per_μm": 0, "efficiency_of_an_ideal_solar_cell_0.5_μm_thick_by_direct_absorption_percent": 15.3}, "ground_state": {"method": "r²SCAN+U", "program": "dft", "energy_above_hull_meV_per_atom": 133, "magnetic_order": "antiferromagnetic"}, "notes_on_the_results": {"notes": ["Every transition is moved up by 1.31 eV, which makes the least direct gap 2.32 eV, as in HSE06. That is also its band gap, to within 0.02 eV.", "The transition across r²SCAN+U's least direct gap is weak: its Kane energy 2|p|²/m is 0.04 eV, as a mean over polarisations. Several states lie at each end, and the Kane energy is summed over those at one end. The first transition at that point whose mean Kane energy is 1 eV or more lies 2.27 eV higher.", "The polarisations' onsets lie close together: their spread, from where one reaches 1 per μm to where all do, is 0.08 eV.", "Up to 9 eV, the mean ε₂, smoothed by 0.1 eV, has a peak of 9.4 at 5.6 eV.", "The mean index rises by 0.3797 from 656 to 486 nm, for an Abbe number of 5.0, which doesn't count, since the crystal absorbs at or near those wavelengths.", "Sunlight (AM1.5G) offers 8.7 mA/cm² above the band gap of 2.31 eV, of which a film 500 nm thick on a mirror, with no reflection at its front, absorbs 8.2. With only the radiative loss of a perfect absorber with that gap, a film's efficiency would be 15.3%. That is as uncertain as the absorption near the edge.", "The shift exceeds the gap that it corrects, so the strength of the absorption near the edge is uncertain. Where that absorption is strong, the index is uncertain too, even at long wavelengths. In a magnet one shift for all transitions is crude, and those within an ion's own shell, which colour many such crystals, are missing. If p, d or f levels of Au form a band edge, spin–orbit coupling mixes them, which can brighten a weak or forbidden transition, though not one that parity forbids."]}, "run_times": {"this_property": ["HSE06 single point with band energies (40 atoms, 16 k-points, bands at 5 k-points, spin-polarised): 61 s on 32 vCPUs (AMD EPYC).", "r²SCAN+U single point with independent-particle optics (40 atoms, 96 k-points, 313 bands, k·p interpolation between the k-points, spin-polarised): 3.1 min on 16 vCPUs (AMD EPYC).", "r²SCAN+U single point with independent-particle optics (40 atoms, 96 k-points, 1 k-point for the optics, 69 empty bands, spin-polarised): 2.4 min on 16 vCPUs (AMD EPYC).", "Together these used 2.0 vCPU-hours."]}}